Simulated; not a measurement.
{"formula": "TaVMn2Ir2Al2", "space_group": "P-4m2", "property": "magnetic ground state among collinear orders", "method": {"name": "r²SCAN", "program": "dft", "known_error": "On metals of V to Ni other than oxides and halides in our tests, it told rightly whether a magnet has a net moment or is an antiferromagnet in 82 of 96, made strong magnets' net moments 14% too large on average, and gave moments to 13 of 22 that have no magnetic order. Its competing phases and elements may have used any of our builds. Put on one zero, their energies agreed within 0.13 meV per atom in nine of ten, but about one magnetic run in fifty ended in another state."}, "notes": ["The values leave out spin–orbit coupling."], "caution": "Some of these results are doubtful; see the notes after them.", "values": {"magnetic_order": "none", "kind_of_order_is_decided_in_this_method": true, "net_moment_μB_per_formula_unit": 0.0}, "structure": {"cell": {"a": 4.228, "c": 5.99}, "sites": [["Ta", "1a", 0, 0, 0], ["V", "1c", 0.5, 0.5, 0.5], ["Mn", "2g", 0, 0.5, 0.2603], ["Ir", "2g", 0, 0.5, 0.7443], ["Al", "1b", 0.5, 0.5, 0], ["Al", "1d", 0, 0, 0.5]], "relaxed_in": "r²SCAN", "starting_structure": "a calculated one from the Open Quantum Materials Database"}, "ground_state": {"method": "r²SCAN", "program": "dft", "energy_above_hull_meV_per_atom": 46}, "notes_on_the_results": {"notes": ["This is the lowest state found from seven collinear starts. With the two compared states relaxed and with the full k-points, the best magnetic state is antiferromagnetic, with moments of up to 3.3 μB, and lies 114 meV per V or Mn atom higher.", "The ground state's bands, in r²SCAN, touch or overlap only slightly, and that functional can close a real gap."]}}